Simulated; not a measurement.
{"formula": "Ca3CuRhO6", "space_group": "C2/c", "property": "lattice thermal conductivity", "of": {"temperature_K": 600}, "method": {"name": "the phonons' Boltzmann equation with three-phonon, four-phonon and isotope scattering but none by spins, and wave-like tunnelling between branches, on forces from r²SCAN", "program": "The DFT code, phono3py 4.13 and FourPhonon 1.3, with our own scripts for the force constants", "known_error": "In our test of r²SCAN near 300 K on 7 crystals with such strongly damped phonons, it was typically a factor of 1.4 from the measured value, and mostly too low. None of those was a metal or a magnet, or held hydrogen."}, "notes": ["The conductivity is a mean over directions, for the perfect lattice as it is at 0 K, whether or not that survives to this temperature.", "The force constants were fitted to the forces in 70 randomly displaced supercells, without the long-range forces of Born charges, for which the crystal's gap in r²SCAN is too narrow.", "The forces are those of the ferrimagnetic state that was calculated, at 0 K. Heat that the spins carry is left out, and so is their scattering of phonons. That scattering would lower the lattice's part, above all where the spins are disordered. In our test at 300 K, MnF₂, MnO and MnTe, and NiO and Fe₂O₃ with a U, came out at 0.7 to 1.4 times their measured conductivities, but Cr₂O₃ at 3.4 times.", "The strongest bonds set the cubic forces' share, which says little of a loosely held atom.", "The carriers' medians are weighted by the heat that each mode carries, and that of the free path needn't be the product of the other two. These medians follow whichever modes still carry the heat, so more scattering can raise them.", "Branches are counted from the lowest at each wavevector.", "The phonons' mesh has 250 wavevectors, and a listed mode's share of the heat is that of all its equivalent wavevectors together. The modes nearest Γ also stand for the longer waves that the mesh misses, so their shares, and those of the lowest frequencies, depend on the mesh.", "Tunnelling between branches is in the conductivity, and is left out of the shares of the heat and of the medians.", "The grains' walls are taken to scatter every phonon. The values by axis within one grain have the bulk crystal's tunnelling.", "An element's sites are numbered in the order in which the structure lists them.", "The heat capacity and the diffusivity too are the vibrations' alone.", "Wavevectors q are in the reciprocal axes of the conventional cell.", "The remaining notes are on the crystal's structure and ground state.", "r²SCAN binds monovalent Cu in oxides too weakly against divalent Cu and the metal, by about 0.1 eV for each Cu atom in our test against measurement. So it makes Cu₂O unstable against CuO and Cu, though the real one is stable.", "r²SCAN can choose the wrong magnetic order, or give one to a crystal that really has none."], "caution": "Some of these results are doubtful; see the notes after them.", "structure": {"cell": {"a": 8.927, "b": 9.236, "c": 6.451, "beta": 90.76}, "sites": [["Ca", "4e", 0, 0.1015, 0.25], ["Ca", "8f", 0.1891, 0.4242, 0.3769], ["Cu", "4e", 0, 0.688, 0.25], ["Rh", "4c", 0.25, 0.25, 0], ["O", "8f", 0.0538, 0.3461, 0.0433], ["O", "8f", 0.142, 0.0686, 0.9337], ["O", "8f", 0.2153, 0.3171, 0.7051]], "relaxed_in": "r²SCAN", "starting_structure": "a measured one from the Crystallography Open Database"}, "values": {"conductivity_W_per_m_K": 2.2, "conductivity_by_axis_W_per_m_K": {"a": 2.4, "b": 1.6, "c": 2.5}, "principal_conductivities_W_per_m_K": [1.6, 2.1, 2.8], "isotopically_pure_conductivity_W_per_m_K": 2.2, "conductivity_in_100_nm_grains_W_per_m_K": 2.0, "conductivity_by_axis_within_one_100_nm_grain_W_per_m_K": {"a": 2.1, "b": 1.4, "c": 2.3}, "frequency_below_which_heat_is_carried_in_100_nm_grains_cm-1": {"50%": 79, "90%": 264}, "percent_of_heat_by_the_lowest_three_branches_in_100_nm_grains": 66, "lattice_thermal_diffusivity_mm2_per_s": 0.67, "isochoric_heat_capacity_MJ_per_m3_K": 3.24, "heat_carriers": {"median_free_path_nm": 8.9, "median_speed_km_per_s": 3.3, "median_lifetime_ps": 2.5, "percent_of_heat_capacity_that_carries_half_the_heat": 0.62}, "frequency_below_which_heat_is_carried_cm-1": {"50%": 71, "90%": 240}, "percent_of_heat_by_frequency_cm-1": {"0 to 50": 32, "50 to 100": 37, "100 to 150": 11, "150 to 200": 6, "200 to 250": 4, "250 to 300": 2, "300 to 350": 1, "350 to 400": 1, "over 400": 5}, "percent_of_heat_by_branch": {"1": 21, "2": 27, "3": 23, "4": 3, "5": 2, "6": 1, "7 to 66": 24}, "modes_that_carry_the_most_heat": [{"branch": 3, "at": "q = (1/5, 0, 0)", "equivalent_wavevectors": 2, "frequency_cm-1": 44, "speed_km_per_s": 5.8, "lifetime_ps": 8.7, "percent_of_heat": 3.8}, {"branch": 3, "at": "q = (0, 0, 1/5)", "equivalent_wavevectors": 2, "frequency_cm-1": 70, "speed_km_per_s": 6.3, "lifetime_ps": 3.6, "percent_of_heat": 2.9}, {"branch": 3, "at": "q = (0, 1/5, 1/5)", "equivalent_wavevectors": 4, "frequency_cm-1": 80, "speed_km_per_s": 5.7, "lifetime_ps": 2.6, "percent_of_heat": 2.6}, {"branch": 2, "at": "q = (1/5, 0, 0)", "equivalent_wavevectors": 2, "frequency_cm-1": 28, "speed_km_per_s": 4.2, "lifetime_ps": 11, "percent_of_heat": 2.6}, {"branch": 2, "at": "q = (0, 0, 1/5)", "equivalent_wavevectors": 2, "frequency_cm-1": 40, "speed_km_per_s": 3.9, "lifetime_ps": 8.3, "percent_of_heat": 2.6}, {"branch": 3, "at": "q = (1/5, 1/5, 0)", "equivalent_wavevectors": 4, "frequency_cm-1": 62, "speed_km_per_s": 5.4, "lifetime_ps": 3.5, "percent_of_heat": 2.5}, {"branch": 2, "at": "q = (0, 1/5, 1/5)", "equivalent_wavevectors": 4, "frequency_cm-1": 47, "speed_km_per_s": 3.7, "lifetime_ps": 5.4, "percent_of_heat": 2.2}, {"branch": 3, "at": "q = (0, 1/5, 0)", "equivalent_wavevectors": 2, "frequency_cm-1": 44, "speed_km_per_s": 5.9, "lifetime_ps": 5.0, "percent_of_heat": 2.2}], "heat_capacity_weighted_anharmonic_linewidth_percent_of_frequency": 5.0, "cubic_forces_at_classical_thermal_displacements_percent_of_harmonic": 23, "four_phonon_percent_of_heat_carrying_phonons_scattering": 13, "tunnelling_percent_of_conductivity": 31}, "ground_state": {"method": "r²SCAN", "program": "dft", "energy_above_hull_meV_per_atom": 20, "magnetic_order": "ferrimagnetic"}, "notes_on_the_results": {"notes": ["The direction of the lowest principal value lies along b.", "The conductivity would be 11% higher without four-phonon scattering, and unchanged in the relaxation-time approximation.", "Our own correction for the longest sound waves, which phono3py's mesh samples poorly, gives 12% of the conductivity.", "Tunnelling isn't calculated again for the mean values without four-phonon scattering, with one isotope of each element and in grains, but is held at 0.68 W/(m K).", "By the fitted force constants, the lowest optical mode at Γ is 116 cm⁻¹, with 50% of its kinetic energy on Cu, 33% on O (20% on O1 and 13% on O3) and 17% on Ca; and the lowest mode of the waves that double the cell, at q = (1/2, 1/2, 0), is 67 cm⁻¹, with 30% of its kinetic energy on Cu, 26% on Ca (23% on Ca2), 25% on O (11% on O3) and 20% on Rh.", "At 600 K its phonons are strongly damped. Heat then also shifts their frequencies, which is left out, and can change the value by a third or more.", "A separate calculation of its harmonic spectrum, by frozen waves, found no imaginary mode at its own wavevectors.", "The remaining notes are on the crystal's structure and ground state.", "Without a U, the gap in r²SCAN of a compound with moments on an open d shell can be several times too narrow.", "The ground state leaves out spin–orbit coupling, which is strong on Rh, and can change or remove the moments, and with them the order and any gap."]}, "run_times": {"this_property": ["Drawing of randomly displaced supercells: 4 s on 4 vCPUs (Intel Xeon).", "r²SCAN single point, 74 runs (spin-polarised): from 81 s (66 atoms, 24 k-points) to 14 min (110 atoms, 48 k-points) on 16 vCPUs (AMD EPYC), summing to 5.0 h.", "phono3py and FourPhonon, phonon Boltzmann transport with three-phonon scattering and randomly sampled four-phonon processes, after a fit of force constants to given forces (22 atoms, 250 three-phonon q-points): 5.7 min on 16 vCPUs (Intel Xeon).", "Together these used 82 vCPU-hours."]}}